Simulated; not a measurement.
{"formula": "Ce2GeTaN5", "space_group": "Cmc2_1", "property": "relaxed structure and formation energy", "method": {"name": "r²SCAN", "program": "dft", "known_error": "On compounds other than oxides and halides in our tests, it missed measured formation enthalpies by 0.06 eV per atom and volumes by 1.6% on average. Its competing phases and elements may have used any of our builds. Put on one zero, their energies agreed within 0.13 meV per atom in nine of ten, but about one magnetic run in fifty ended in another state."}, "notes": ["A learned potential took the relaxation's first steps, and DFT finished it. No distortion of lower symmetry was looked for, except any that an order of spins or orbitals brings, so the crystal may be unstable against one.", "The hull is built from a list of measured and predicted phases of these elements, in the same method. Most of those were relaxed by a learned potential and then loosely by DFT, which in a few left the potential's cell as it was.", "In our tests the cohesive energies of 22 transition metals missed by 0.4 eV per atom on average, and a compound carries its elements' errors in proportion.", "The states at the Fermi level are averaged over about 0.1 eV.", "A label such as Ce1 counts that element's sites, in the structure's order.", "Our list of phases has no other structure of this formula, so none was compared.", "r²SCAN leaves the 4f electron of trivalent Ce at the Fermi level, which can make an insulator a metal. A partly filled 4f shell has several states in r²SCAN, and a calculation can end in one that is up to 0.1 eV per atom above the lowest.", "r²SCAN can give a metal moments that are too large, or that the real one lacks, and can choose the wrong order.", "The moment on Ce is the spin alone, without the orbital moment, which opposes the spin and is usually larger."], "caution": "Some of these results are doubtful; see the notes after them.", "values": {"formation_energy_eV_per_atom": -1.24, "energy_above_hull_meV_per_atom": 55, "cohesive_energy_eV_per_atom": 6.1, "band_gap_eV": 0.0, "states_at_fermi_level_per_eV_per_atom": 0.37, "unenhanced_sommerfeld_coefficient_mJ_per_K2_per_mol_of_atoms": 0.87, "density_g_per_cm3": 8.62, "volume_Å3_per_atom": 12.93, "magnetic_order": "ferrimagnetic", "kind_of_order_is_decided_in_this_method": false, "net_moment_μB_per_formula_unit": 0.75, "dimensions_of_bonding": 3, "is_polar": true, "nearest_neighbours_Å": {"Ge–N": 1.86, "Ta–N": 1.97, "Ce–N": 2.39}, "neighbours": {"Ce1": "9 N (7 at 2.39 to 2.71 and 2 at 3.12 to 3.47 Å), 5 Ce (2 at 3.21, 1 at 3.59 and 2 at 3.80 Å), 3 Ta (1 at 3.34 and 2 at 3.47 Å) and 4 Ge (2 at 3.48 and 2 at 3.52 Å) [2 more N at 4.00 Å]", "Ce2": "8 N at 2.42 to 2.92 Å, 3 Ta (1 at 3.14 and 2 at 3.45 Å), 5 Ce (2 at 3.21, 1 at 3.59 and 2 at 3.80 Å) and 2 Ge at 3.25 Å", "Ge": "4 N (1 at 1.86, 2 at 1.89 and 1 at 1.92 Å), 2 Ge at 3.21 Å and 2 Ce at 3.25 Å [GeN₄ tetrahedron, angles 99 to 116°]", "Ta": "6 N (1 at 1.97, 4 at 2.14 and 1 at 2.36 Å), 6 Ce at 3.14 to 3.47 Å and 2 Ta at 3.21 Å [TaN₆ octahedron, uneven bonds, angles 80 to 99°]", "N1": "2 Ge at 1.89 Å (116° apart), 1 Ta at 2.36 Å and 2 Ce at 2.71 and 3.12 Å", "N2 and N3": "2 Ta at 2.14 Å (97° apart) and 3 Ce at 2.39 to 2.57 Å", "N4": "1 Ge at 1.92 Å, 1 Ta at 1.97 Å (Ge–N–Ta 167°) and 4 Ce (2 at 2.71 and 2 at 2.92 Å)", "N5": "1 Ge at 1.86 Å and 4 Ce (2 at 2.46 and 2 at 2.47 Å)"}, "shortest_distances_of_other_pairs_Å": {"Ge–Ta": 3.48}, "lowest_mixture_of_other_formulas": [{"formula": "CeTaN3", "space_group": "Pnma", "share_of_atoms": 0.556, "formation_energy_eV_per_atom": -1.554, "structure_is_from": "our own calculations"}, {"formula": "Ce3N4", "space_group": "R-3m", "share_of_atoms": 0.259, "formation_energy_eV_per_atom": -1.582, "structure_is_by_analogy": true}, {"formula": "Ge3N4", "space_group": "P6_3/m", "share_of_atoms": 0.13, "formation_energy_eV_per_atom": -0.164, "structure_is_from": "the Materials Project"}, {"formula": "Ge", "share_of_atoms": 0.056}], "energy_above_that_mixture_meV_per_atom": 55}, "structure": {"cell": {"a": 3.207, "b": 13.855, "c": 10.479}, "sites": [["Ce", "4a", 0, 0.1211, 0], ["Ce", "4a", 0, 0.1342, 0.4405], ["Ge", "4a", 0, 0.4947, 0.2433], ["Ta", "4a", 0, 0.2274, 0.7141], ["N", "4a", 0, 0.059, 0.6791], ["N", "4a", 0, 0.283, 0.0792], ["N", "4a", 0, 0.2932, 0.346], ["N", "4a", 0, 0.3694, 0.7076], ["N", "4a", 0, 0.4996, 0.9205]], "relaxed_in": "r²SCAN", "before_relaxation": {"source": "a calculated one from the Alexandria database", "space_group": "Cmc2_1", "cell": {"a": 3.226, "b": 13.877, "c": 10.361}, "sites": [["Ce", "4a", 0, 0.1222, 0], ["Ce", "4a", 0, 0.1351, 0.4354], ["Ge", "4a", 0, 0.4944, 0.243], ["Ta", "4a", 0, 0.2245, 0.7117], ["N", "4a", 0, 0.0585, 0.6765], ["N", "4a", 0, 0.2858, 0.0743], ["N", "4a", 0, 0.2964, 0.3463], ["N", "4a", 0, 0.3692, 0.7084], ["N", "4a", 0, 0.4999, 0.9247]]}}, "notes_on_the_results": {"notes": ["Through its 9 N, Ce1 shares faces with 3 Ce and 1 Ta, edges with 3 Ce, 4 Ge and 2 Ta, and corners with 7 Ce and 3 Ta. Through its 8 N, Ce2 shares faces with 3 Ce and 1 Ta, edges with 3 Ce, 2 Ge and 2 Ta, and corners with 5 Ce, 2 Ge and 2 Ta. Through its 4 N, Ge shares edges with 6 Ce, and corners with 2 Ce, 2 Ge (Ge–N–Ge 116°) and 3 Ta. Through its 6 N, Ta shares faces with 2 Ce, edges with 4 Ce and 2 Ta, and corners with 5 Ce and 3 Ge.", "The formation energy is relative to fcc Ce, diamond Ge, bcc Ta and N₂ molecules.", "The magnetic order is undecided, since the lowest states are too close to rank with confidence.", "Its bands and formation energy have no values with spin–orbit coupling, since the further runs for that didn't find the crystal's magnetic state again. Those runs have no gap, with the coupling or without it."]}, "run_times": {"relaxation_and_ground_state": ["The learned potential PET-MAD, first guess at the structure, which DFT may not use (18 atoms): 12 s on 4 vCPUs (Intel Xeon).", "r²SCAN single point, 2 runs (18 atoms): 41 s (180 k-points, light settings) and 62 s (81 k-points, spin-polarised) on 4 vCPUs (Intel Xeon).", "r²SCAN single point, 20 runs (spin-polarised): from 22 s (18 atoms, 180 k-points, light settings) to 4.5 min (72 atoms, 48 k-points, light settings) on 16 vCPUs (Intel Xeon), summing to 28 min.", "r²SCAN relaxation, 2 runs (18 atoms, spin-polarised): 68 s (180 k-points, 7 steps) and 2.6 min (432 k-points, 5 steps) on 16 vCPUs (Intel Xeon).", "r²SCAN single point (36 atoms, 96 k-points, spin-polarised, light settings): 5.8 min on 16 vCPUs (Intel Xeon).", "r²SCAN single point with band energies (18 atoms, 432 k-points, bands at 277 k-points, spin-polarised): 1.7 min on 16 vCPUs (Intel Xeon).", "r²SCAN single point with density of states (18 atoms, 96 k-points, 768-point k-mesh for the density of states, spin-polarised): 71 s on 16 vCPUs (Intel Xeon).", "r²SCAN+SOC single point with density of states (18 atoms, 96 k-points, 768-point k-mesh for the density of states): 33 min on 16 vCPUs (Intel Xeon).", "Together these used 20 vCPU-hours."]}}